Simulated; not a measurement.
{"formula": "RuIrZn", "space_group": "I4mm", "property": "optical response and colour of a metal", "method": {"name": "r²SCAN", "program": "dft", "known_error": "In our tests on 21 metals, its reflectance near 633 nm missed the measured one by 4 percentage points in the median, but by 19 to 28 in copper, TiN and AuAl₂, and in an earlier test by 38 in VN."}, "notes": ["The spectrum is that of independent particles, without local fields or spin–orbit coupling. The free electrons' damping isn't calculated, but taken as 0.1 eV. The transitions between bands are smeared by 0.1 eV, and their lifetimes, which would smooth peaks and dips, are left out.", "A reflectance is a flat surface's at normal incidence, and the colour is that of its mirror reflection in daylight. They and ε are means over polarisations. The film is free-standing and has that mean ε, and the sunlight is AM1.5G. The sphere is far smaller than the wavelength, and a value for a range is a mean over photon energy.", "The lowest plasmon is taken as the first energy at which ε₁ rises through zero with an ε₂ under 2, or under 5 if that zero is sharp. The strongest peak of energy loss can lie far higher. Over 8 eV ε₁ often grazes zero, so the plasmon can be many eV wide, and another zero could have counted. Its energy hasn't been tested against measurement."], "values": {"unscreened_plasma_energy_of_free_electrons_eV": 5.03, "least_unscreened_plasma_energy_over_polarisations_eV": 4.17, "polarisation_of_plasmon_and_onset": "across c", "lowest_plasmon_eV": 14.56, "interband_onset_eV": null, "reflectance_percent": {"450 nm": 61, "550 nm": 61, "633 nm": 62, "650 nm": 62}, "permittivity_at_633_nm": {"ε1": 0.67, "ε2": 32}, "interband_ε2": {"0.5 eV": 46, "0.75 eV": 52, "1 eV": 67, "1.25 eV": 49, "1.5 eV": 30, "2 eV": 31, "3 eV": 28, "5 eV": 7.0}, "colour_CIELAB": {"L*": 83, "a*": 1, "b*": 0, "C*": 1}, "sunlight_absorbed_by_an_opaque_piece_percent": 36, "daylight_through_a_10_nm_film_percent": 14, "width_of_hyperbolic_range_eV": 0.0, "absorption_of_a_small_sphere_in_water_um2_per_um3": {"400 to 700 nm": 8.4, "700 to 1350 nm": 3.5}, "mean_interband_ε2_from_800_to_2500_nm": 50}, "structure": {"cell": {"a": 2.72, "c": 11.268}, "sites": [["Ru", "2a", 0, 0, 0], ["Ir", "2a", 0, 0, 0.3459], ["Zn", "2a", 0, 0, 0.6726]], "relaxed_in": "r²SCAN", "starting_structure": "a calculated one from the Alexandria database"}, "ground_state": {"method": "r²SCAN", "program": "dft", "energy_above_hull_meV_per_atom": 88, "magnetic_order": "none"}, "notes_on_the_results": {"notes": ["The free electrons' plasma energy is 5.03 eV (5.4 across c and 4.2 along c). The plasmon is given for light polarised across c, where the crystal conducts best. That polarisation's ε₁ first rises through zero at 0.69 eV, but with an ε₂ of 54 that is too damped to count as a plasmon. The lowest zero that is sharp, or has little loss, is the plasmon at 14.56 eV.", "Up to 8 eV, the mean ε₂ of the transitions between bands has a local peak of 67 at 1.0 eV. For light polarised across c, the ε₂ of the transitions between bands is already over 1 at 0.3 eV, the lowest energy that is looked at, so no onset is given. A clear window, in which it stays under 1 just above the plasmon, is looked for only where the plasmon lies under 5 eV.", "At 633 nm, by axis, ε is −9.0 + 38i across c and 20 + 22i along c. Depending on the polarisation, it reflects 67% across c and 51% along c, a contrast of 16 points.", "The absorption of a small sphere of it in water has no strong, clear peak between 0.5 and 5 eV, but rises to 75 μm² per μm³ by 5 eV. The sphere's plasmon needs ε₁ near −3.5 and a small ε₂.", "From 1.76 eV to 3.03 eV, ε₁ is negative for one polarisation and positive for another, and that is the widest of several such stretches. But to count as hyperbolic it has to be larger in size than ε₂ in both, and no such range is 0.05 eV wide. Within that stretch it comes nearest at 2.08 eV, where ε is −9.8 + 31i across c and 23 + 27i along c."]}, "run_times": {"this_property": ["r²SCAN single point with independent-particle optics (3 atoms, 1,600 k-points, 47 bands, k·p interpolation between the k-points): 45 s on 4 vCPUs (AMD EPYC)."]}}